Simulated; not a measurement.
{"material": "ScB₂ on ZnO(10-10)", "family": "contacts to zinc oxide and gallium oxide", "design": {"semiconductor": "ZnO", "face": "(10-10)", "contact": "ScB2"}, "name": "ScB₂ on ZnO(10-10)", "semiconductor": "ZnO", "semiconductor_face": "(10-10)", "contact": "ScB2", "contact_structure": "relaxed from COD 1510831", "contact_space_group": "P6/mmm", "spin": "none, so any magnetic order is left out", "terminating_element": null, "segregated_element": null, "method": "Periodic cells of alternating semiconductor and contact, each with two interfaces and its own orientation of the contact, which takes the strain. The learned potential PET-MAD chose each cell's endings and arrangement. Our DFT code then relaxed all but the semiconductor's middle in r²SCAN (PAW, 480 eV). A barrier joins r²SCAN's Fermi level to the bulk's HSE06 band edges through the electrostatic potential in that middle, with spin–orbit coupling in the valence edge. It and the interface energy are means of the cell's two interfaces. The interface energy is against the bulk semiconductor and the strained contact, whose strain energy is the learned potential's, at the chemical potentials given, which are in the middle of any range that is left free, and against the pure element for any added atoms. That with no reservoir has each cell at the potentials that favour it least, of those that the two crystals allow. A relaxation has settled once its forces are under 0.12 eV/Å and the next step promises under 0.03 eV, or once they are under 0.35 eV/Å and two steps have gained under 0.03 eV.", "check_against_measurements": {"summary": "This method failed its comparison with measurements on such contacts. Against published electron barriers of 28 contacts on ZnO and β-Ga₂O₃, it was 0.57 eV off (root mean square), and 0.28 eV too low on average. The difference between two contacts was 0.75 eV off, which is worse than the 0.25 eV of predicting none, as it makes barriers vary with the metal far more than measured ones do. Compounds and interface energies are unchecked. That comparison came before the search was made to favour stoichiometric faces, and a rerun of most of its cases was still worse than predicting none. The calculated gaps of ZnO and β-Ga₂O₃ are only 2.50 and 4.19 eV, against a measured 3.35 (as quoted in Allen's thesis, University of Canterbury, 2008) and 4.88 (as quoted by Mock et al., Physical Review B 96, 245205, 2017), so hole barriers are probably too low. So these values are this method's, and aren't known to be a real contact's.", "properties": {}}, "notes": ["every interface is clean and at 0 K; the search lets the outer 3 to 4 Å of each crystal mix, which for a reactive metal can take up most or all of the contact, as that may be only 11 Å thick", "the search is short and can miss the lowest arrangement, and the barriers have no image lowering or band bending", "the k-mesh is shifted to leave out the zone's centre, so states at a band's very edge aren't sampled; a negative barrier means that the Fermi level lies in the band, and its size is rough", "VASP supplied the band edges' small steps from the k-mesh to the true extrema, and the spin–orbit shift", "in choosing the cells, any more or less O than a stoichiometric face has was priced at whichever end of the semiconductor's range of chemical potentials favours it least"], "caution": "Some of these results are doubtful; see the notes after them.", "electron_barrier_eV": -0.47, "hole_barrier_eV": 2.97, "hse06_band_gap_eV": 2.5, "interface_energy_J_per_m2": -3.31, "interface_energy_with_no_reservoir_J_per_m2": 0.19, "values_are": "means over the cells", "cells_without_a_result": 0, "barrier_standard_error_eV": 0.65, "barrier_standard_error_is": "from the difference between a cell's two interfaces", "chemical_potentials_against_the_elements_eV": {"Zn": -1.64, "O": -1.64, "Sc": -1.37, "B": -0.69}, "cells": [{"contact_face": "(0001)", "contact_strains_percent": [3.1, -4.0], "area_angstrom2": 33.8, "formula": "B32O32Sc22Zn28", "electron_barrier_eV": -0.47, "hole_barrier_eV": 2.97, "interface_energy_J_per_m2": -3.31, "rough_electron_barriers_at_the_semiconductors_upper_and_lower_faces_from_the_field_in_its_middle_eV": [-1.12, 0.17], "depth_of_the_deepest_atom_whose_bonding_differs_from_the_bulks_angstrom": 3.7, "k_mesh": [6, 6, 1], "largest_force_eV_per_angstrom": 0.092, "relaxation_settled": true, "thickest_mixed_layer_angstrom": 3.6, "contact_atoms": 54, "contact_atoms_over_3.6_angstrom_from_the_semiconductors": 27, "structure_from_the_learned_potential": {"lattice_angstrom": [[3.239, 5.226, 0.0], [-3.239, 5.226, 0.0], [0.814, -3.743, 39.067]], "species": ["B", "B", "B", "B", "B", "B", "B", "B", "Zn", "Sc", "Sc", "Sc", "O", "O", "Sc", "O", "Zn", "Sc", "O", "Zn", "Zn", "O", "O", "Zn", "O", "O", "Zn", "Zn", "Zn", "O", "Zn", "O", "Zn", "O", "Zn", "O", "Zn", "O", "Zn", "O", "Zn", "O", "Zn", "O", "Zn", "O", "Zn", "O", "Zn", "O", "Zn", "O", "Zn", "O", "Zn", "O", "Zn", "O", "Zn", "O", "Zn", "O", "O", "Zn", "Zn", "Zn", "O", "O", "Zn", "Sc", "O", "O", "O", "O", "Sc", "Sc", "Sc", "Sc", "B", "B", "B", "B", "B", "B", "B", "B", "Sc", "Sc", "Sc", "Sc", "B", "B", "B", "B", "B", "B", "B", "B", "Sc", "Sc", "Sc", "Sc", "B", "B", "B", "B", "B", "B", "B", "B", "Sc", "Sc", "Sc", "Sc"], "cartesian_positions_angstrom": [[0.126, 8.442, -14.686], [0.143, 4.937, -14.663], [-1.451, 5.813, -14.664], [1.732, 7.559, -14.662], [0.131, 10.157, -14.652], [-1.453, 7.57, -14.638], [1.73, 5.805, -14.63], [0.145, 3.211, -14.624], [0.148, 1.438, -13.124], [-1.492, 4.054, -12.923], [0.157, 6.729, -12.912], [1.746, 4.08, -12.796], [0.169, 8.532, -11.742], [-0.128, 5.084, -11.68], [-1.624, 5.786, -10.325], [1.421, 2.427, -9.908], [1.419, 6.134, -9.627], [-0.07, 8.412, -9.482], [3.17, 5.198, -9.426], [-0.383, 3.038, -9.366], [-0.013, 5.279, -7.658], [-0.004, 8.446, -7.448], [-0.005, 3.274, -7.398], [0.008, 10.434, -7.29], [1.582, 5.847, -6.56], [-1.578, 5.86, -6.563], [-1.646, 7.837, -6.518], [1.633, 7.829, -6.504], [1.608, 5.224, -4.649], [1.623, 3.249, -4.67], [-1.608, 5.232, -4.652], [-1.624, 3.255, -4.667], [0.0, 2.62, -3.74], [0.0, 0.64, -3.74], [0.0, 7.846, -3.74], [0.0, 5.866, -3.74], [0.0, 0.008, -1.87], [0.0, 8.479, -1.87], [0.0, 5.233, -1.87], [0.0, 3.253, -1.87], [1.619, 2.62, -0.935], [-1.619, 5.866, -0.935], [-1.619, 2.62, -0.935], [1.619, 5.866, -0.935], [-1.619, 5.233, 0.935], [-1.619, 3.253, 0.935], [1.619, 5.233, 0.935], [1.619, 3.253, 0.935], [0.0, 7.846, 1.87], [0.0, 5.866, 1.87], [0.0, 2.62, 1.87], [0.0, 0.64, 1.87], [0.0, 5.233, 3.74], [0.0, 3.253, 3.74], [0.0, 0.008, 3.74], [0.0, 8.479, 3.74], [-1.622, 2.634, 4.631], [1.61, 5.875, 4.744], [1.618, 2.565, 4.569], [-1.619, 5.814, 4.764], [1.912, 5.152, 6.509], [1.708, 3.238, 6.408], [-1.692, 3.25, 6.543], [-1.67, 5.239, 6.638], [0.009, 7.625, 7.284], [0.008, 2.822, 7.453], [-0.045, 0.781, 7.653], [-0.545, 6.017, 8.133], [0.434, 4.387, 9.123], [-2.233, 6.424, 9.468], [-2.256, 4.817, 10.752], [-0.505, 2.032, 10.788], [-0.812, 7.291, 10.804], [0.926, 4.777, 10.917], [0.955, 8.164, 11.813], [2.56, 5.56, 11.986], [0.949, 2.971, 12.02], [-0.66, 5.573, 12.029], [0.956, 6.44, 13.713], [-0.647, 9.03, 13.714], [-0.687, 3.802, 13.72], [-2.291, 6.42, 13.747], [-2.29, 4.671, 13.781], [-0.68, 2.073, 13.792], [-0.658, 7.303, 13.799], [0.952, 4.692, 13.825], [0.95, 2.941, 15.543], [-0.669, 5.552, 15.543], [2.57, 5.552, 15.543], [0.951, 8.166, 15.55], [-0.668, 9.034, 17.314], [0.952, 6.421, 17.314], [-2.287, 6.421, 17.313], [-0.667, 3.808, 17.313], [-0.669, 7.295, 17.32], [0.95, 4.683, 17.322], [-2.288, 4.682, 17.319], [-0.669, 2.069, 17.32], [0.951, 2.942, 19.094], [-0.668, 5.556, 19.093], [2.571, 5.556, 19.094], [0.951, 8.168, 19.095], [-0.667, 9.036, 20.866], [0.952, 6.424, 20.865], [-2.286, 6.421, 20.862], [-0.667, 3.81, 20.866], [-0.667, 7.297, 20.866], [0.951, 4.686, 20.862], [-2.288, 4.682, 20.867], [-0.67, 2.072, 20.866], [0.951, 2.943, 22.632], [-0.669, 5.559, 22.636], [2.572, 5.558, 22.638], [0.952, 8.172, 22.655]]}, "structure_relaxed_in_r2scan": {"lattice_angstrom": [[3.239, 5.226, 0.0], [-3.239, 5.226, 0.0], [0.819, -3.747, 39.0]], "species": ["B", "B", "B", "B", "B", "B", "B", "B", "Zn", "Sc", "Sc", "Sc", "O", "O", "Sc", "O", "Zn", "Sc", "O", "Zn", "Zn", "O", "O", "Zn", "O", "O", "Zn", "Zn", "Zn", "O", "Zn", "O", "Zn", "O", "Zn", "O", "Zn", "O", "Zn", "O", "Zn", "O", "Zn", "O", "Zn", "O", "Zn", "O", "Zn", "O", "Zn", "O", "Zn", "O", "Zn", "O", "Zn", "O", "Zn", "O", "Zn", "O", "O", "Zn", "Zn", "Zn", "O", "O", "Zn", "Sc", "O", "O", "O", "O", "Sc", "Sc", "Sc", "Sc", "B", "B", "B", "B", "B", "B", "B", "B", "Sc", "Sc", "Sc", "Sc", "B", "B", "B", "B", "B", "B", "B", "B", "Sc", "Sc", "Sc", "Sc", "B", "B", "B", "B", "B", "B", "B", "B", "Sc", "Sc", "Sc", "Sc"], "cartesian_positions_angstrom": [[0.122, 8.442, -14.69], [0.129, 4.943, -14.673], [-1.459, 5.814, -14.673], [1.724, 7.56, -14.649], [0.121, 10.166, -14.626], [-1.467, 7.574, -14.639], [1.727, 5.81, -14.62], [0.134, 3.205, -14.589], [0.193, 1.418, -13.1], [-1.512, 4.07, -12.919], [0.129, 6.728, -12.891], [1.714, 4.09, -12.791], [0.141, 8.522, -11.73], [-0.049, 5.024, -11.7], [-1.656, 5.786, -10.373], [1.408, 2.407, -9.859], [1.413, 6.126, -9.662], [-0.07, 8.42, -9.52], [3.134, 5.214, -9.421], [-0.387, 3.101, -9.351], [0.004, 5.256, -7.643], [-0.002, 8.46, -7.457], [-0.001, 3.269, -7.372], [0.019, 10.443, -7.322], [1.598, 5.849, -6.557], [-1.567, 5.857, -6.573], [-1.63, 7.838, -6.53], [1.621, 7.834, -6.514], [1.609, 5.222, -4.661], [1.625, 3.247, -4.666], [-1.606, 5.232, -4.668], [-1.626, 3.256, -4.662], [0.0, 2.62, -3.74], [0.0, 0.64, -3.74], [0.0, 7.846, -3.74], [0.0, 5.866, -3.74], [0.0, 0.008, -1.87], [0.0, 8.479, -1.87], [0.0, 5.233, -1.87], [0.0, 3.253, -1.87], [1.619, 2.62, -0.935], [-1.619, 5.866, -0.935], [-1.619, 2.62, -0.935], [1.619, 5.866, -0.935], [-1.619, 5.233, 0.935], [-1.619, 3.253, 0.935], [1.619, 5.233, 0.935], [1.619, 3.253, 0.935], [0.0, 7.846, 1.87], [0.0, 5.866, 1.87], [0.0, 2.62, 1.87], [0.0, 0.64, 1.87], [0.0, 5.233, 3.74], [0.0, 3.253, 3.74], [0.0, 0.008, 3.74], [0.0, 8.479, 3.74], [-1.62, 2.637, 4.648], [1.614, 5.875, 4.753], [1.618, 2.561, 4.578], [-1.618, 5.81, 4.773], [1.884, 5.157, 6.536], [1.734, 3.23, 6.415], [-1.69, 3.263, 6.565], [-1.665, 5.257, 6.66], [0.024, 7.613, 7.296], [0.026, 2.828, 7.442], [-0.044, 0.795, 7.668], [-0.559, 6.04, 8.182], [0.438, 4.433, 9.124], [-2.247, 6.417, 9.505], [-2.27, 4.815, 10.764], [-0.517, 2.026, 10.816], [-0.83, 7.285, 10.832], [0.916, 4.774, 10.941], [0.949, 8.147, 11.794], [2.552, 5.54, 11.997], [0.94, 2.963, 12.032], [-0.671, 5.559, 12.042], [0.945, 6.44, 13.735], [-0.667, 9.035, 13.741], [-0.686, 3.806, 13.744], [-2.297, 6.421, 13.78], [-2.294, 4.677, 13.786], [-0.675, 2.073, 13.8], [-0.672, 7.303, 13.807], [0.946, 4.693, 13.834], [0.947, 2.94, 15.541], [-0.669, 5.551, 15.537], [2.562, 5.552, 15.536], [0.946, 8.163, 15.537], [-0.673, 9.035, 17.312], [0.946, 6.42, 17.31], [-2.292, 6.42, 17.31], [-0.673, 3.809, 17.311], [-0.673, 7.299, 17.302], [0.948, 4.688, 17.302], [-2.29, 4.686, 17.301], [-0.67, 2.074, 17.302], [0.948, 2.94, 19.076], [-0.672, 5.555, 19.075], [2.567, 5.555, 19.073], [0.948, 8.166, 19.068], [-0.668, 9.033, 20.839], [0.95, 6.424, 20.847], [-2.291, 6.42, 20.824], [-0.674, 3.808, 20.841], [-0.666, 7.299, 20.84], [0.95, 4.687, 20.824], [-2.292, 4.682, 20.847], [-0.675, 2.074, 20.838], [0.949, 2.942, 22.586], [-0.676, 5.556, 22.59], [2.571, 5.551, 22.591], [0.948, 8.168, 22.635]]}}], "notes_on_the_results": {"notes": ["in cell 1 one or more of the contact's atoms have at least four O neighbours, as in their oxide, which the mixed layer's thickness can miss; the barrier is that of this reacted interface", "in cell 1 the two interfaces together hold much more O than the semiconductor's formula gives, as the search could add and remove atoms; a real contact with less O to draw on could have another barrier", "at electron barriers under 0.37 eV the Fermi level is inside r²SCAN's own conduction band, whose electrons may hold the barrier up", "in its cell the two crystals have mixed, so the interface isn't abrupt: the barrier there is that of the mixed layer found, and not of the contact's own crystal and face, and the interface energy includes the heat of that reaction, as far as this thin cell and short search let it go", "the search could add or remove atoms at the chemical potentials given, as if from a reservoir, and the interface energy includes what that gained; had the two crystals been their only source, with pure elements left over, the same cells would give 0.19 J/m², or less if those elements reacted in turn"]}, "run_times": ["structure search with the learned potential PET-MAD, 2 runs (114 to 229 atoms): 504 to 887 s each on 16 vCPUs (AMD EPYC).", "r²SCAN relaxation in our DFT code (114 atoms): 127 s on 16 vCPUs (Intel Xeon).", "r²SCAN single point in our DFT code (114 atoms): 548 s on 16 vCPUs (Intel Xeon)."]}